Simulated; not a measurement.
{"formula": "Cu2Zn3Al", "space_group": "Fddd", "property": "electric field gradients and quadrupole couplings", "method": {"name": "r²SCAN", "program": "dft", "known_error": "In our tests on 74 crystals, 83 quadrupole couplings of various elements lay typically 10% from the measured ones, and within 25% four times in five, though small ones can be far off."}, "notes": ["The gradients are for atoms at rest. Vzz is the tensor's principal value of largest size. A coupling is the size of eQVzz/h, for the isotope's tabulated quadrupole moment Q (Stone, IAEA, INDC(NDS)-0833, 2021). A site's number counts its element's sites in the structure's order."], "caution": "Some of these results are doubtful; see the notes after them.", "values": {"sites": {"Cu": {"Vzz_1e21_V_per_m2": -0.62, "asymmetry": 0.46, "Vzz_axis": "at 90° to its shortest bond (to Al)", "isotope": "63Cu", "quadrupole_coupling_size_MHz": 3.3, "highest_NQR_line_MHz": 1.71}, "Zn1": {"Vzz_1e21_V_per_m2": 0.35, "asymmetry": 0.69, "isotope": "67Zn", "quadrupole_coupling_size_MHz": 1.03, "highest_NQR_line_MHz": 0.287}, "Zn2": {"Vzz_1e21_V_per_m2": 1.31, "asymmetry": 0.11, "isotope": "67Zn", "quadrupole_coupling_size_MHz": 3.87, "highest_NQR_line_MHz": 1.16}, "Al": {"Vzz_1e21_V_per_m2": -0.46, "asymmetry": 0.57, "isotope": "27Al", "quadrupole_coupling_size_MHz": 1.62, "highest_NQR_line_MHz": 0.461}}}, "structure": {"origin_choice": 2, "cell": {"a": 5.334, "b": 7.492, "c": 15.702}, "sites": [["Cu", "16g", 0.125, 0.125, 0.4586], ["Zn", "8a", 0.125, 0.125, 0.125], ["Zn", "16g", 0.125, 0.125, 0.2913], ["Al", "8b", 0.125, 0.125, 0.625]], "relaxed_in": "r²SCAN", "starting_structure": "a calculated one from the Alexandria database"}, "ground_state": {"method": "r²SCAN", "program": "dft", "energy_above_hull_meV_per_atom": 73, "magnetic_order": "none"}, "notes_on_the_results": {"notes": ["At Cu, a coarser mesh of k-points changes the gradient by 19%.", "By Löwdin's projections, Cu's d orbitals hold 9.77 electrons, and dxy + dx²−y² − (dxz + dyz)/2 − dz² is +0.01, with z along the axis of Vzz. These counts move charge from anions to cations, so they compare only between sites with like neighbours, and to about 0.03 electron. A positive imbalance makes Vzz more positive, but uneven p orbitals, which aren't counted, often outweigh it.", "At Zn1, Zn2 and Al, a coarser mesh of k-points may change the gradient by up to a quarter, or by 0.04 × 10²¹ V/m² where it is small."]}, "run_times": {"this_property": ["r²SCAN single point with electric field gradients, 2 runs (12 atoms): 13 s (720 k-points) and 21 s (1,152 k-points) on 16 vCPUs (AMD EPYC).", "r²SCAN single point (12 atoms, 720 k-points): 16 s on 16 vCPUs (AMD EPYC).", "Together these used 13 vCPU-minutes."]}}